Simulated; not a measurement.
{"formula": "PbPaCl6", "space_group": "C2/m", "property": "band gap", "method": {"name": "HSE06, without phonons or spin–orbit coupling", "program": "dft", "known_error": "We have no test on such magnets, and in our tests on four magnetic dioxides of actinides HSE06 missed the measured gap by 0.3 eV on average."}, "notes": ["The least direct gap is taken within one spin.", "Spin–orbit coupling, which is left out, may narrow this gap.", "In our tests on 186 insulators with lead, it took 0.3 eV off the gap in the median, and up to 1.4.", "HSE06's band edges were sought on its k-mesh, at points where the ground state's bands lie at or near their edges, and where its own levels pointed to a narrower gap. So a place that symmetry doesn't fix is usually taken from those bands, and is only rough.", "HSE06 with spin–orbit coupling isn't set up here for magnets.", "Coordinates of k are in the reciprocal axes of the conventional cell.", "The remaining notes are on the crystal's structure and ground state.", "Few compounds of Pa have been made, so a missing competing phase is likelier than usual.", "A partly filled 5f shell has several states in r²SCAN, and a calculation can end in one that is up to 0.1 eV per atom above the lowest, with another gap and another ranking of the magnetic orders.", "r²SCAN puts the filled 5f levels of protactinium too high and the empty ones too low, so the real gap may be much wider than r²SCAN's, as it was by 1.5 to 2 eV in our tests of three dioxides.", "The ground state's two gaps alone don't show whether spin–orbit coupling has inverted the bands.", "r²SCAN+rVV10 can choose the wrong magnetic order, or give one to a crystal that really has none."], "caution": "The crystal's structure or ground state is in some doubt; see the notes after the results.", "values": {"band_gap_eV": 3.08, "gap_type": "indirect, but nearly direct", "valence_top_at": "Γ", "conduction_bottom_at": "near k = (0.42, 0, −0.57)", "least_direct_gap_eV": 3.09, "least_direct_gap_at": "near k = (0.42, 0, −0.57)", "band_gap_with_spin_orbit_eV": null}, "structure": {"cell": {"a": 6.946, "b": 10.849, "c": 6.866, "beta": 105.23}, "sites": [["Pb", "2a", 0, 0, 0], ["Pa", "2d", 0, 0.5, 0.5], ["Cl", "4i", 0.2366, 0, 0.7151], ["Cl", "8j", 0.2175, 0.333, 0.7457]], "relaxed_in": "r²SCAN+rVV10", "starting_structure": "a calculated one from the Open Quantum Materials Database"}, "ground_state": {"method": "r²SCAN+rVV10", "program": "dft", "energy_above_hull_meV_per_atom": 54, "band_gap_eV": 1.06, "band_gap_with_spin_orbit_eV": 0.81, "magnetic_order": "ferromagnetic", "kind_of_order_is_decided_in_this_method": false}, "notes_on_the_results": {"notes": ["Both edges belong to the majority spin.", "The remaining notes are on the crystal's structure and ground state.", "The ground state's moments on protactinium are the spins alone, without the orbital moments that spin–orbit coupling brings. The real moments on protactinium, and their order, may be quite different, or they may vanish.", "The magnetic order is undecided, since the lowest states are too close to rank with confidence.", "The gap depends on the order: in r²SCAN+rVV10 and on the same k-points, another state, with opposed spins and no net moment, has a gap that is 0.13 eV wider."]}, "run_times": {"this_property": ["HSE06 single point with band energies, 2 runs (8 atoms, 30 k-points, bands at 7 k-points, spin-polarised): 2.3 to 3.7 min each on 16 vCPUs.", "PBEsol+U single point, 2 runs (8 atoms, 18 k-points, spin-polarised): 10 to 12 s each on 4 vCPUs (Intel Xeon).", "PBEsol+U search for the lowest filling of the orbitals (8 atoms, 18 k-points, spin-polarised, light settings): 10 s on 4 vCPUs (Intel Xeon).", "Together these used 98 vCPU-minutes."]}}